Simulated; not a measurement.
{"formula": "In", "space_group": "I4/mmm", "property": "sound speeds, the Debye temperature, and rough estimates of the thermal conductivity", "method": {"name": "Christoffel's equation for sound, starting from the crystal as relaxed in MS2", "program": "VASP 6.6.1", "run_in": "MS2", "by_quantity": ["Debye temperature, longitudinal speed of sound, transverse speed of sound: MS2, from the elastic constants"], "in_general": "The elastic constants, from strained cells in the ground state's own method, give the speeds and the Debye temperature. Cahill's model gives the conductivity of a glass, and Slack's formula a rough one for the crystal, with no scattering calculated and the anharmonicity guessed from Poisson's ratio. In our test on 51 measured crystals, with r²SCAN's elastic constants, Slack's was typically off by a factor of 2.6, either way. The ground state's own program gives the stresses. Our own scripts fit the elastic constants to them, and apply the published formulas."}, "structure": {"cell": {"a": 3.19, "c": 5.017}, "sites": [["In", "2a", 0, 0, 0]], "relaxed_in": "MS2", "starting_structure": "a measured one from the Crystallography Open Database"}, "values": {"longitudinal_sound_speed_of_a_polycrystal_in_km/s": 2.77, "shear_sound_speed_of_a_polycrystal_in_km/s": 1.09, "Debye_mean_of_the_sound_speeds_in_km/s": 1.2, "highest_sound_speed_in_any_direction_in_km/s": 3.05, "lowest_sound_speed_in_any_direction_in_km/s": 0.95, "acoustic_impedance_of_a_polycrystal_in_MRayl": 20.7, "Debye_temperature_from_the_elastic_constants_in_K": 122, "least_lattice_thermal_conductivity_at_300_K_by_Cahill's_model_in_W/(m_K)": 0.31, "lattice_thermal_conductivity_at_300_K_by_Slack's_formula_in_W/(m_K)": null}, "notes_on_the_results": {"notes": ["Sound, from the elastic constants by VASP's MS2: in a polycrystal 2.77 km/s lengthwise and 1.09 in shear, from a bulk modulus of 45.7 GPa, a shear modulus of 8.8 GPa and a density of 7.47 g/cm³. Its acoustic impedance is 20.7 MRayl.", "The three waves' speeds in km/s are 3.05, 0.97 and 0.95 along a; 2.67, 0.97 and 0.97 along c. Over all directions they range from 0.95 to 3.05.", "Debye temperature: 122 K, from a mean speed of 1.20 km/s, which is over the single crystal's directions and weights the slowest waves most.", "Cahill's model gives 0.31 W/(m K) at 300 K for the conductivity that its lattice would have as a glass, which is roughly the least that it could have.", "In MS2 it is a metal, whose electrons carry and scatter heat, so Slack's estimate is left out."]}, "run_times": {"this_calculation": ["The learned potential PET-OMat, finite-difference Hessian to precondition DFT's relaxation, 4 runs (1 atom): 1 to 2 s each on 4 vCPUs (Intel Xeon), summing to 6 s.", "VASP, MS2 relaxation in a fixed cell for the elastic constants, 4 runs (1 atom, 26×26×26 k-mesh, 1 step): 2.6 to 4.7 min each on 16 vCPUs, summing to 13 min.", "Together these used 3.6 vCPU-hours."]}}